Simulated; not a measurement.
{"formula": "Zr10CrSb4As", "space_group": "I422", "property": "Mössbauer parameters", "of": {"nucleus": "121Sb"}, "method": {"name": "r²SCAN", "program": "dft", "known_error": "In our tests its isomer shifts missed 16 measured ones by 0.5 mm/s on average, and its quadrupole couplings missed 83 measured ones of various elements, three of them Sb's, by 10% in the median."}, "notes": ["The parameters are for atoms at rest. Velocities are for the γ ray of 37.13 keV. The coupling is eQVzz, for the ground level's tabulated quadrupole moment Q of −543 mb (Stone, IAEA, INDC(NDS)-0833, 2021).", "The hyperfine field rests on the calculated magnetic order, leaves out its orbital and dipolar parts, and isn't given as a value. At Sb in Pd₂MnSb it was 15% too large (Phys. Rev. C 13, OSTI 7362589).", "The isomer shift is against InSb, from the density at the nucleus by a straight line that is fitted to the measured shifts of 16 sites. In our tests that line put InSb itself at +0.47 mm/s, and not at zero. How well it ranks similar crystals hasn't been tested.", "Spin–orbit coupling is left out, which can move the gradients at and beside Sb. In our tests it moved some heavy elements' by next to nothing, and Bi's in Bi₂Se₃ by over half.", "The gradients are those of the magnetic state, whose order, uneven filling of the orbitals or slight distortion can give a site a gradient or an asymmetry that the structure's symmetry forbids.", "Where the asymmetry is near 1, the signs and Vzz's axis say little.", "The remaining notes are on the crystal's structure and ground state.", "r²SCAN puts the magnetic metals Cr, Fe and Co too low in energy beside many of their compounds, so one that has been made can seem unstable, most of all where that element is among its competing phases.", "r²SCAN can give a metal moments that are too large, or that the real one lacks, and can choose the wrong order."], "structure": {"cell": {"a": 11.122, "c": 5.515}, "sites": [["Zr", "4c", 0, 0.5, 0], ["Zr", "16k", 0.0757, 0.2113, 0.7532], ["Cr", "2a", 0, 0, 0], ["Sb", "8j", 0.3367, 0.8367, 0.25], ["As", "2b", 0, 0, 0.5]], "relaxed_in": "r²SCAN", "starting_structure": "a calculated one, made by putting other elements into a structure from the Materials Project or the Crystallography Open Database and relaxing it with the learned potential PET-OMat"}, "values": {"sites": {"Sb": {"isomer_shift_mm_per_s": 2.2, "quadrupole_coupling_mm_per_s": 5.25, "Vzz_1e21_V_per_m2": 12.0, "asymmetry": 0.98, "contact_hyperfine_field_T": null}}}, "ground_state": {"method": "r²SCAN", "program": "dft", "energy_above_hull_meV_per_atom": 31, "magnetic_order": "antiferromagnetic"}, "notes_on_the_results": {"notes": ["At Sb the asymmetry is so near 1 that the quadrupole coupling and Vzz have no sign.", "At Sb the calculation gives a contact hyperfine field of zero.", "By Löwdin's projections, Sb's valence shell holds 1.47 s and 3.75 p electrons, of which the p orbital along the axis of Vzz holds 1.22 electrons, and the two across it 1.26 each on average. These counts move charge from anions to cations, so they compare only between sites with like neighbours, and to about 0.03 electron. In our tests an imbalance of under 0.2 electron followed the gradient poorly. In a few test crystals an s electron was worth about −19 mm/s of shift, and a p electron +1."]}, "run_times": {"this_property": ["r²SCAN single point with electric field gradients, 2 runs (32 atoms, spin-polarised): 3.4 min (80 k-points) and 5.0 min (160 k-points) on 16 vCPUs (AMD EPYC).", "r²SCAN single point (32 atoms, 160 k-points, spin-polarised): 4.9 min on 16 vCPUs (AMD EPYC).", "Together these used 3.5 vCPU-hours."]}}